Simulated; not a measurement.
{"formula": "MnTiSe4", "space_group": "P2/m", "property": "magnetic ground state among collinear orders", "method": {"name": "r²SCAN+rVV10", "program": "dft", "known_error": "On metals of V to Ni other than oxides and halides in our tests, it told rightly whether a magnet has a net moment or is an antiferromagnet in 82 of 96, made strong magnets' net moments 14% too large on average, and gave moments to 13 of 22 that have no magnetic order. Its competing phases and elements may have used any of our builds. Put on one zero, their energies agreed within 0.13 meV per atom in nine of ten, but about one magnetic run in fifty ended in another state."}, "notes": ["The moments are spins alone, and a site's is that within a sphere whose radius is about 0.4 of its atom's shortest bond.", "A label such as Se1 counts that element's sites, in the structure's order.", "The polarisation is averaged over about 0.1 eV.", "Moments that are too large can reverse the polarisation's sign, as they do in iron.", "In our tests, without rVV10, r²SCAN made most magnetic metals' net moments too large, a few by over half. A weak moment can be several times too large, and even a large one may not be real.", "Without a U, r²SCAN+rVV10 can turn an insulating sulfide or selenide with moments into a metal, as r²SCAN did GaV₄S₈ in our tests, though most such metals had no gap in HSE06 either."], "caution": "Some of these results are doubtful; see the notes after them.", "structure": {"cell": {"a": 6.078, "b": 3.547, "c": 6.023, "beta": 90.48}, "sites": [["Mn", "1a", 0, 0, 0], ["Ti", "1e", 0.5, 0.5, 0], ["Se", "2m", 0.3271, 0, 0.7498], ["Se", "2n", 0.161, 0.5, 0.242]], "relaxed_in": "r²SCAN+rVV10", "starting_structure": "a calculated one, made by putting other elements into a structure from the Materials Project or the Crystallography Open Database and relaxing it with the learned potential PET-OMat"}, "values": {"magnetic_order": "ferromagnetic", "kind_of_order_is_decided_in_this_method": false, "net_moment_μB_per_formula_unit": 3.04, "magnetisation_T": 0.27, "site_moments_μB": {"Mn": 3.24, "Ti": 0.09, "Se1": -0.07, "Se2": -0.1}, "spin_polarisation_at_fermi_level_percent": 76, "list_of_orders": [{"order": "parallel spins", "energy_meV_per_magnetic_atom": 0}, {"order": "spins opposed in none of the Mn–Mn pairs at 3.55 Å, all at 6.00 Å and none at 6.09 Å", "energy_meV_per_magnetic_atom": 5.1}, {"order": "spins opposed in none of the Mn–Mn pairs at 3.55 Å, none at 6.00 Å and all at 6.09 Å", "energy_meV_per_magnetic_atom": 7.2}, {"order": "spins opposed in none of the Mn–Mn pairs at 3.55 Å, all at 6.00 Å and all at 6.09 Å", "energy_meV_per_magnetic_atom": 7.5}, {"order": "spins opposed in all of the Mn–Mn pairs at 3.55 Å, all at 6.00 Å and none at 6.09 Å", "energy_meV_per_magnetic_atom": 25}]}, "ground_state": {"method": "r²SCAN+rVV10", "program": "dft", "energy_above_hull_meV_per_atom": 27}, "notes_on_the_results": {"notes": ["By their coarse meshes of k-points, the list's energies can be several meV off.", "The magnetic order is undecided, since the lowest states are too close to rank with confidence. One of them has opposed spins and no net moment, and the values are for another.", "This is the lowest state found from ten collinear starts. The list's distances and energies, per Mn, are from rougher runs with fewer k-points, on the structure relaxed from parallel spins. With the two compared states relaxed and with the full k-points, the best other state (spins opposed in none of the pairs at 3.55 Å, none at 6.00 Å and all at 6.09 Å) lies 1.1 meV per Mn higher. The list leaves out further states, from +13.6 up."]}}